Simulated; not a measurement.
{"formula": "C16H22CdN4O8", "space_group": "P-1", "property": "band gap", "method": {"name": "HSE06, without phonons or spin–orbit coupling, but for the values that name the coupling", "program": "dft", "known_error": "In our tests on 150 semiconductors to which it gave 1 to 4 eV, HSE06 missed the measured gap by 0.3 eV on average, and was up to about 1 eV too narrow in ionic ones."}, "notes": ["Coordinates of k are in the reciprocal axes of the conventional cell."], "values": {"band_gap_eV": 3.19, "gap_type": "indirect", "valence_top_at": "zone-boundary point k = (−0.5, 0.5, 0.5)", "conduction_bottom_at": "zone-boundary point k = (0, 0.5, 0)", "least_direct_gap_eV": 3.27, "least_direct_gap_at": "zone-boundary point k = (−0.5, 0.5, 0.5)", "band_gap_with_spin_orbit_eV": 3.18}, "structure": {"cell": {"a": 7.261, "b": 8.329, "c": 8.699, "alpha": 94.36, "beta": 112.37, "gamma": 103.57}, "sites": [["N", "2i", 0.0283, 0.5676, 0.4642], ["N", "2i", 0.1414, 0.0174, 0.2908], ["H", "2i", 0.0303, 0.2281, 0.7478], ["H", "2i", 0.1108, 0.5426, 0.2618], ["H", "2i", 0.137, 0.7117, 0.7034], ["H", "2i", 0.1673, 0.7162, 0.0553], ["H", "2i", 0.1777, 0.4513, 0.1347], ["H", "2i", 0.321, 0.8309, 0.9928], ["H", "2i", 0.3247, 0.2623, 0.3501], ["H", "2i", 0.304, 0.5542, 0.9094], ["H", "2i", 0.392, -0.0019, 0.7659], ["H", "2i", 0.4435, 0.4724, 0.8097], ["H", "2i", 0.4992, 0.2601, 0.6589], ["Cd", "1a", 0, 0, 0], ["C", "2i", 0.0878, 0.8769, 0.3463], ["C", "2i", 0.1121, 0.7074, 0.5708], ["C", "2i", 0.1751, 0.8633, 0.5163], ["C", "2i", 0.2858, 0.1515, 0.4025], ["C", "2i", 0.3225, 0.0042, 0.6326], ["C", "2i", 0.3797, 0.15, 0.574], ["C", "2i", 0.3958, 0.2807, 0.0433], ["C", "2i", 0.4575, 0.545, 0.926], ["O", "2i", 0.177, 0.8012, 0.9845], ["O", "2i", 0.1887, 0.5617, 0.1922], ["O", "2i", 0.2184, 0.2732, 0.0431], ["O", "2i", 0.4488, 0.1528, 0.017]], "relaxed_in": "r²SCAN+rVV10", "starting_structure": "a measured one from the Crystallography Open Database"}, "ground_state": {"method": "r²SCAN+rVV10", "program": "dft", "energy_above_hull_meV_per_atom": 173, "band_gap_eV": 2.23, "magnetic_order": "none"}, "notes_on_the_results": {"notes": ["The gap with spin–orbit coupling is HSE06's, less the 0.01 eV that the coupling takes from the gap in r²SCAN on this structure.", "The remaining notes are on the crystal's structure and ground state.", "Its volume ends 5% smaller than in the measured structure from which it began. The calculation leaves out thermal and zero-point expansion."]}, "run_times": {"this_property": ["HSE06 single point with band energies (51 atoms, 24 k-points, bands at 5 k-points): 34 s on 32 vCPUs (AMD EPYC).", "r²SCAN single point, 2 runs (51 atoms): 9 s (24 k-points) and 23 s (96 k-points) on 16 vCPUs (AMD EPYC).", "r²SCAN single point with band energies, 2 runs (51 atoms, 24 k-points): 13 s (bands at 29 k-points) and 27 s (bands at 116 k-points) on 16 vCPUs (AMD EPYC).", "r²SCAN+SOC single point with band energies (51 atoms, 24 k-points, with a search for the band edges over many further k-points): 39 s on 16 vCPUs (AMD EPYC).", "Together these used 48 vCPU-minutes.", "Of these, the runs added for a study of the band edges with spin–orbit coupling (methods run: r²SCAN, r²SCAN+SOC) used 30 vCPU-minutes.", "A calculation may also rest on runs that weren't added for it."]}}